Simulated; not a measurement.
{"formula": "NaSr2Cd2Sb3", "space_group": "Pnma", "property": "Mössbauer parameters", "of": {"nucleus": "121Sb"}, "method": {"name": "r²SCAN+rVV10", "program": "dft", "known_error": "In our tests its isomer shifts missed 16 measured ones by 0.5 mm/s on average, and its quadrupole couplings missed 83 measured ones of various elements, three of them Sb's, by 10% in the median."}, "notes": ["The parameters are for atoms at rest. Velocities are for the γ ray of 37.13 keV. The coupling is eQVzz, for the ground level's tabulated quadrupole moment Q of −543 mb (Stone, IAEA, INDC(NDS)-0833, 2021). A site's number counts its element's sites in the structure's order.", "The isomer shift is against InSb, from the density at the nucleus by a straight line that is fitted to the measured shifts of 16 sites. In our tests that line put InSb itself at +0.47 mm/s, and not at zero. How well it ranks similar crystals hasn't been tested.", "Spin–orbit coupling is left out, which can move the gradients at and beside Sb. In our tests it moved some heavy elements' by next to nothing, and Bi's in Bi₂Se₃ by over half.", "The remaining notes are on the crystal's structure and ground state.", "Without spin–orbit coupling, a narrow gap in r²SCAN+rVV10 of a compound of Sb, Te, Hg or Tl can be too wide as well as too narrow.", "With spin–orbit coupling a gap in r²SCAN+rVV10 is usually too narrow, so it needn't be nearer the real one than the gap without."], "caution": "The crystal's structure or ground state is in some doubt; see the notes after the results.", "structure": {"cell": {"a": 12.626, "b": 4.769, "c": 16.154}, "sites": [["Na", "4c", 0.0982, 0.25, 0.0528], ["Sr", "4c", 0.1261, 0.25, 0.7868], ["Sr", "4c", 0.3933, 0.25, 0.9271], ["Cd", "4c", 0.144, 0.25, 0.2836], ["Cd", "4c", 0.1932, 0.25, 0.5803], ["Sb", "4c", 0.3019, 0.25, 0.4241], ["Sb", "4c", 0.3688, 0.25, 0.6917], ["Sb", "4c", 0.4286, 0.25, 0.1312]], "relaxed_in": "r²SCAN+rVV10", "starting_structure": "a calculated one from the Materials Cloud three-dimensional crystals database, as copied in the data set Massive Atomic Diversity"}, "values": {"sites": {"Sb1": {"isomer_shift_mm_per_s": 0.8, "quadrupole_coupling_mm_per_s": 9.29, "Vzz_1e21_V_per_m2": -21.2, "asymmetry": 0.74, "Vzz_axis": "along b"}, "Sb2": {"isomer_shift_mm_per_s": 0.9, "quadrupole_coupling_mm_per_s": 7.53, "Vzz_1e21_V_per_m2": -17.2, "asymmetry": 0.05, "Vzz_axis": "at 80° to its shortest bond (to Cd)"}, "Sb3": {"isomer_shift_mm_per_s": 0.88, "quadrupole_coupling_mm_per_s": 9.3, "Vzz_1e21_V_per_m2": -21.2, "asymmetry": 0.02, "Vzz_axis": "at 90° to its shortest bond (to Cd)"}}, "mean_isomer_shift_mm_per_s": 0.86}, "ground_state": {"method": "r²SCAN+rVV10", "program": "dft", "energy_above_hull_meV_per_atom": 0, "magnetic_order": "none"}, "notes_on_the_results": {"notes": ["By Löwdin's projections, Sb1's valence shell holds 1.62 s and 4.25 p electrons, of which the p orbital along the axis of Vzz holds 1.51 electrons, and the two across it 1.37 each on average; Sb2's valence shell holds 1.67 s and 4.39 p electrons, of which the p orbital along the axis of Vzz holds 1.53 electrons, and the two across it 1.43 each on average; Sb3's valence shell holds 1.60 s and 4.23 p electrons, of which the p orbital along the axis of Vzz holds 1.49 electrons, and the two across it 1.37 each on average. These counts move charge from anions to cations, so they compare only between sites with like neighbours, and to about 0.03 electron. In our tests an imbalance of under 0.2 electron followed the gradient poorly. In a few test crystals an s electron was worth about −19 mm/s of shift, and a p electron +1.", "The remaining notes are on the crystal's structure and ground state.", "The ground state's band edges weren't searched for again with spin–orbit coupling, so its gap with that may be too wide."]}, "run_times": {"this_property": ["r²SCAN+rVV10 single point with electric field gradients (32 atoms, 48 k-points): 43 s on 16 vCPUs (AMD EPYC).", "r²SCAN+rVV10 single point (32 atoms, 48 k-points): 49 s on 16 vCPUs (AMD EPYC).", "Together these used 25 vCPU-minutes."]}}